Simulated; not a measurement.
{"formula": "CaY2Ir2", "space_group": "P4/mbm", "property": "relaxed structure and formation energy", "method": {"name": "r²SCAN", "program": "our DFT code", "known_error": "On alloys and other crystals with few anions or none in our tests, it missed measured formation enthalpies by 0.05 eV per atom and volumes by 1.5% on average. Its competing phases and elements may have used any of our builds. Put on one zero, their energies agreed within 0.13 meV per atom in nine of ten, but about one magnetic run in fifty ended in another state."}, "notes": ["A learned potential took the relaxation's first steps, and DFT finished it. No distortion of lower symmetry was looked for, except any that an order of spins or orbitals brings, so the crystal may be unstable against one.", "The values with spin–orbit coupling rest on a further run, with no atom moved. All the others leave it out. In our tests on six compounds, our DFT code and VASP differed by 0.01 eV per atom on average in the coupling's effect on the formation energy.", "The hull is built from a list of measured and predicted phases of these elements, in the same method. Most of those were relaxed by a learned potential and then loosely by DFT, which in a few left the potential's cell as it was.", "In our tests the cohesive energies of 22 transition metals missed by 0.4 eV per atom on average, and a compound carries its elements' errors in proportion.", "The states at the Fermi level are averaged over about 0.1 eV.", "The formation energy is relative to fcc Ca, hcp Y (ferromagnetic in r²SCAN, unlike the real metal; the moments lower that metal by about 40 meV per Y atom) and fcc Ir.", "Our list of phases has no other structure of this formula, so none was compared."], "values": {"formation_energy_eV_per_atom": -0.639, "energy_above_hull_meV_per_atom": 80, "cohesive_energy_eV_per_atom": 5.55, "band_gap_eV": 0.0, "states_at_fermi_level_per_eV_per_atom": 0.5, "unenhanced_sommerfeld_coefficient_mJ_per_K2_per_mol_of_atoms": 1.17, "density_g_per_cm3": 8.79, "volume_Å3_per_atom": 22.76, "magnetic_order": "none", "formation_energy_with_spin_orbit_eV_per_atom": -0.608, "band_gap_with_spin_orbit_eV": 0.0, "states_at_fermi_level_with_spin_orbit_per_eV_per_atom": 0.5, "dimensions_of_bonding": 3, "is_polar": false, "nearest_neighbours_Å": {"Y–Ir": 2.94, "Ca–Ir": 3.03}, "neighbours": {"Ca": "4 Ir at 3.03 Å, 8 Y at 3.51 Å and 2 Ca at 3.69 Å", "Y": "6 Ir (2 at 2.94 and 4 at 2.95 Å), 3 Y (1 at 3.37 and 2 at 3.69 Å) and 4 Ca at 3.51 Å", "Ir": "6 Y (2 at 2.94 and 4 at 2.95 Å), 2 Ca at 3.03 Å and 1 Ir at 3.14 Å"}, "lowest_mixture_of_other_formulas": [{"formula": "Y4Ir3", "space_group": "R-3m", "share_of_atoms": 0.653, "formation_energy_eV_per_atom": -0.859, "structure_is_from": "Alexandria"}, {"formula": "Ca3Ir", "space_group": "Pnma", "share_of_atoms": 0.267, "formation_energy_eV_per_atom": -0.327, "structure_is_from": "Alexandria"}, {"formula": "YIr2", "space_group": "Fd-3m", "share_of_atoms": 0.08, "formation_energy_eV_per_atom": -0.872, "structure_is_from": "the Materials Project"}], "energy_above_that_mixture_meV_per_atom": 80}, "structure": {"cell": {"a": 7.85, "c": 3.693}, "sites": [["Ca", "2a", 0, 0, 0], ["Y", "4h", 0.152, 0.652, 0.5], ["Ir", "4g", 0.3586, 0.8586, 0]], "relaxed_in": "r²SCAN", "before_relaxation": {"source": "a calculated one from the Alexandria database", "space_group": "P4/mbm", "cell": {"a": 7.916, "c": 3.695}, "sites": [["Ca", "2a", 0, 0, 0], ["Y", "4h", 0.1518, 0.6518, 0.5], ["Ir", "4g", 0.3585, 0.8585, 0]]}}, "notes_on_the_results": {"notes": ["No lower state came from starting with parallel or opposed spins."]}, "run_times": {"relaxation_and_ground_state": ["The learned potential PET-MAD, first guess at the structure, which DFT may not use (10 atoms): 10 s on 4 vCPUs (Intel Xeon).", "Our DFT code, r²SCAN single point, 9 runs (10 atoms): from 8 s (160 k-points, light settings) to 28 s (160 k-points, spin-polarised, light settings) on 4 vCPUs (AMD EPYC), summing to 2.3 min.", "Our DFT code, r²SCAN single point, 3 runs (20 atoms, spin-polarised, light settings): from 16 s to 18 s (both of those: 96 k-points) on 16 vCPUs (AMD EPYC), summing to 50 s.", "Our DFT code, r²SCAN relaxation (10 atoms, 160 k-points, 6 steps): 21 s on 4 vCPUs (AMD EPYC).", "Our DFT code, r²SCAN single point with band energies (10 atoms, 192 k-points, bands at 118 k-points): 11 s on 16 vCPUs (AMD EPYC).", "Our DFT code, r²SCAN single point with density of states (10 atoms, 108 k-points, 864-point k-mesh for the density of states): 21 s on 4 vCPUs (AMD EPYC).", "Our DFT code, r²SCAN+SOC single point with density of states (10 atoms, 108 k-points, 864-point k-mesh for the density of states): 32 s on 16 vCPUs (AMD EPYC).", "Together these used 37 vCPU-minutes."]}}